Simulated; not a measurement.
{"formula": "GaAs", "space_group": "F-43m", "property": "sound speeds, the Debye temperature, and rough estimates of the thermal conductivity", "method": {"name": "Christoffel's equation for sound, starting from the crystal as relaxed in revPBE+D3", "program": "dft", "run_in": "revPBE+D3", "by_quantity": ["Debye temperature, longitudinal speed of sound, transverse speed of sound: revPBE+D3, from the elastic constants"], "in_general": "The elastic constants, from strained cells in the ground state's own method, give the speeds and the Debye temperature. Cahill's model gives the conductivity of a glass, and Slack's formula a rough one for the crystal, with no scattering calculated and the anharmonicity guessed from Poisson's ratio. In our test on 51 measured crystals, with r²SCAN's elastic constants, Slack's was typically off by a factor of 2.6, either way. The ground state's own program gives the stresses. Our own scripts fit the elastic constants to them, and apply the published formulas."}, "structure": {"cell": {"a": 5.65}, "sites": [["Ga", "4a", 0, 0, 0], ["As", "4c", 0.25, 0.25, 0.25]], "relaxed_in": "revPBE+D3", "starting_structure": "a measured one from the Crystallography Open Database"}, "values": {"longitudinal_sound_speed_of_a_polycrystal_in_km/s": 4.9, "shear_sound_speed_of_a_polycrystal_in_km/s": 2.85, "Debye_mean_of_the_sound_speeds_in_km/s": 3.13, "highest_sound_speed_in_any_direction_in_km/s": 5.22, "lowest_sound_speed_in_any_direction_in_km/s": 2.34, "acoustic_impedance_of_a_polycrystal_in_MRayl": 26.1, "Debye_temperature_from_the_elastic_constants_in_K": 330, "least_lattice_thermal_conductivity_at_300_K_by_Cahill's_model_in_W/(m_K)": 0.68, "lattice_thermal_conductivity_at_300_K_by_Slack's_formula_in_W/(m_K)": 22.7}, "notes_on_the_results": {"notes": ["Sound, from the elastic constants by the DFT code's revPBE+D3: in a polycrystal 4.90 km/s lengthwise and 2.85 in shear, from a bulk modulus of 70.4 GPa, a shear modulus of 43.2 GPa and a density of 5.33 g/cm³. Its acoustic impedance is 26.1 MRayl.", "The three waves' speeds in km/s are 4.53, 3.25 and 3.25 along a. Over all directions they range from 2.34 to 5.22.", "Debye temperature: 330 K, from a mean speed of 3.13 km/s, which is over the single crystal's directions and weights the slowest waves most.", "Cahill's model gives 0.68 W/(m K) at 300 K for the conductivity that its lattice would have as a glass, which is roughly the least that it could have.", "Slack's formula gives 23 W/(m K) at 300 K, for 2 atoms in the primitive cell and a Grüneisen parameter of 1.48, which is only guessed from Poisson's ratio, 0.25. No scattering of phonons was calculated."]}, "run_times": {"this_calculation": ["revPBE+D3 relaxation in a fixed cell for the elastic constants, 2 runs (2 atoms, 11×11×11 k-mesh, 3 steps): 12 to 29 s each on 4 vCPUs (Intel Xeon)."]}}